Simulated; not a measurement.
{"formula": "C10H20N4O3", "space_group": "P-1", "property": "electric field gradients and quadrupole couplings", "method": {"name": "r²SCAN+rVV10", "program": "dft", "known_error": "In our tests on 74 crystals, 83 quadrupole couplings of various elements lay typically 10% from the measured ones, and within 25% four times in five, though small ones can be far off."}, "notes": ["The gradients are for atoms at rest. Vzz is the tensor's principal value of largest size. A coupling is the size of eQVzz/h, for the isotope's tabulated quadrupole moment Q (Stone, IAEA, INDC(NDS)-0833, 2021). A site's number counts its element's sites in the structure's order.", "Our tests had no ²H, and no ¹⁴N in a molecule. Where water or a CH₃, NH₃ or NH₄ group turns, a measured coupling is an average, and can be far smaller.", "The remaining notes are on the crystal's structure and ground state.", "In a crystal of molecules, the gap in r²SCAN+rVV10 was typically 35 to 45% narrower than by G₀W₀ in our tests."], "caution": "Some of these results are doubtful; see the notes after them.", "structure": {"cell": {"a": 8.05, "b": 8.542, "c": 9.317, "alpha": 109.55, "beta": 100.73, "gamma": 95.7}, "sites": [["C", "2i", 0.0272, 0.341, 0.2118], ["C", "2i", 0.0678, 0.0832, 0.7868], ["C", "2i", 0.128, 0.9197, 0.7854], ["C", "2i", 0.193, 0.8397, 0.6393], ["C", "2i", 0.1969, 0.5936, 0.2193], ["C", "2i", 0.2608, 0.9517, 0.9358], ["C", "2i", 0.3442, 0.3656, 0.2608], ["C", "2i", 0.3388, 0.6345, 0.143], ["C", "2i", 0.4033, 0.303, 0.6498], ["C", "2i", 0.475, 0.4092, 0.1757], ["H", "2i", 0.0247, 0.1421, 0.8936], ["H", "2i", 0.0376, 0.9405, 0.3144], ["H", "2i", 0.0744, 0.6093, 0.1579], ["H", "2i", 0.0992, 0.8324, 0.535], ["H", "2i", 0.1744, 0.1705, 0.7833], ["H", "2i", 0.1845, 0.2591, 0.4899], ["H", "2i", 0.2239, 0.6786, 0.3417], ["H", "2i", 0.2191, 0.7138, 0.6274], ["H", "2i", 0.2042, -0.0038, 0.0367], ["H", "2i", 0.1946, 0.4222, 0.6635], ["H", "2i", 0.311, 0.9187, 0.6447], ["H", "2i", 0.3134, 0.8395, 0.9357], ["H", "2i", 0.3012, 0.5626, 0.0172], ["H", "2i", 0.3213, 0.2314, 0.2393], ["H", "2i", 0.3574, 0.7685, 0.1607], ["H", "2i", 0.3651, 0.0503, 0.9471], ["H", "2i", 0.3938, 0.4315, 0.3875], ["H", "2i", 0.3881, 0.9635, 0.4066], ["H", "2i", 0.4296, 0.3432, 0.0491], ["H", "2i", 0.4041, 0.6277, 0.7859], ["O", "2i", 0.0319, 0.1879, 0.2213], ["O", "2i", 0.1035, 0.5962, 0.7994], ["O", "2i", 0.3355, 0.0663, 0.4363], ["N", "2i", 0.1825, 0.4186, 0.2115], ["N", "2i", 0.2574, 0.3492, 0.5888], ["N", "2i", 0.4579, 0.167, 0.5773], ["N", "2i", 0.5018, 0.5903, 0.2026]], "relaxed_in": "r²SCAN+rVV10", "starting_structure": "a measured one from the Crystallography Open Database"}, "values": {"sites": {"C1": {"Vzz_1e21_V_per_m2": -2.18, "asymmetry": 0.9}, "C2": {"Vzz_1e21_V_per_m2": 0.74, "asymmetry": 0.44}, "C3": {"Vzz_1e21_V_per_m2": 5.13, "asymmetry": 0.03}, "C4": {"Vzz_1e21_V_per_m2": 0.78, "asymmetry": 0.47}, "C5": {"Vzz_1e21_V_per_m2": 3.11, "asymmetry": 0.26}, "C6": {"Vzz_1e21_V_per_m2": 0.77, "asymmetry": 0.63}, "C7": {"Vzz_1e21_V_per_m2": 3.22, "asymmetry": 0.28}, "C8": {"Vzz_1e21_V_per_m2": 2.66, "asymmetry": 0.46}, "C9": {"Vzz_1e21_V_per_m2": 1.45, "asymmetry": 0.98}, "C10": {"Vzz_1e21_V_per_m2": 2.78, "asymmetry": 0.42}, "H1": {"Vzz_1e21_V_per_m2": 2.81, "asymmetry": 0.04, "isotope": "2H", "quadrupole_coupling_size_MHz": 0.194, "highest_NQR_line_MHz": 0.147}, "H2": {"Vzz_1e21_V_per_m2": 2.73, "asymmetry": 0.04, "isotope": "2H", "quadrupole_coupling_size_MHz": 0.189, "highest_NQR_line_MHz": 0.143}, "H3": {"Vzz_1e21_V_per_m2": 2.75, "asymmetry": 0.06, "isotope": "2H", "quadrupole_coupling_size_MHz": 0.19, "highest_NQR_line_MHz": 0.145}, "H4": {"Vzz_1e21_V_per_m2": 2.8, "asymmetry": 0.04, "isotope": "2H", "quadrupole_coupling_size_MHz": 0.193, "highest_NQR_line_MHz": 0.147}, "H5": {"Vzz_1e21_V_per_m2": 2.8, "asymmetry": 0.03, "isotope": "2H", "quadrupole_coupling_size_MHz": 0.193, "highest_NQR_line_MHz": 0.147}, "H6": {"Vzz_1e21_V_per_m2": 3.64, "asymmetry": 0.16, "isotope": "2H", "quadrupole_coupling_size_MHz": 0.252, "highest_NQR_line_MHz": 0.199}, "H7": {"Vzz_1e21_V_per_m2": 2.66, "asymmetry": 0.07, "isotope": "2H", "quadrupole_coupling_size_MHz": 0.184, "highest_NQR_line_MHz": 0.141}, "H8": {"Vzz_1e21_V_per_m2": 2.81, "asymmetry": 0.02, "isotope": "2H", "quadrupole_coupling_size_MHz": 0.194, "highest_NQR_line_MHz": 0.147}, "H9": {"Vzz_1e21_V_per_m2": 2.75, "asymmetry": 0.03, "isotope": "2H", "quadrupole_coupling_size_MHz": 0.19, "highest_NQR_line_MHz": 0.144}, "H10": {"Vzz_1e21_V_per_m2": 3.29, "asymmetry": 0.19, "isotope": "2H", "quadrupole_coupling_size_MHz": 0.227, "highest_NQR_line_MHz": 0.181}, "H11": {"Vzz_1e21_V_per_m2": 2.76, "asymmetry": 0.04, "isotope": "2H", "quadrupole_coupling_size_MHz": 0.191, "highest_NQR_line_MHz": 0.145}, "H12": {"Vzz_1e21_V_per_m2": 2.87, "asymmetry": 0.03, "isotope": "2H", "quadrupole_coupling_size_MHz": 0.198, "highest_NQR_line_MHz": 0.15}, "H13": {"Vzz_1e21_V_per_m2": 2.65, "asymmetry": 0.04, "isotope": "2H", "quadrupole_coupling_size_MHz": 0.183, "highest_NQR_line_MHz": 0.139}, "H14": {"Vzz_1e21_V_per_m2": 2.74, "asymmetry": 0.06, "isotope": "2H", "quadrupole_coupling_size_MHz": 0.189, "highest_NQR_line_MHz": 0.145}, "H15": {"Vzz_1e21_V_per_m2": 2.75, "asymmetry": 0.05, "isotope": "2H", "quadrupole_coupling_size_MHz": 0.19, "highest_NQR_line_MHz": 0.145}, "H16": {"Vzz_1e21_V_per_m2": 2.82, "asymmetry": 0.03, "isotope": "2H", "quadrupole_coupling_size_MHz": 0.195, "highest_NQR_line_MHz": 0.148}, "H17": {"Vzz_1e21_V_per_m2": 2.62, "asymmetry": 0.06, "isotope": "2H", "quadrupole_coupling_size_MHz": 0.181, "highest_NQR_line_MHz": 0.139}, "H18": {"Vzz_1e21_V_per_m2": 2.89, "asymmetry": 0.26, "isotope": "2H", "quadrupole_coupling_size_MHz": 0.2, "highest_NQR_line_MHz": 0.163}, "H19": {"Vzz_1e21_V_per_m2": 2.67, "asymmetry": 0.05, "isotope": "2H", "quadrupole_coupling_size_MHz": 0.184, "highest_NQR_line_MHz": 0.141}, "H20": {"Vzz_1e21_V_per_m2": 2.73, "asymmetry": 0.07, "isotope": "2H", "quadrupole_coupling_size_MHz": 0.189, "highest_NQR_line_MHz": 0.145}, "O1": {"Vzz_1e21_V_per_m2": 16.4, "asymmetry": 0.43, "isotope": "17O", "quadrupole_coupling_size_MHz": 10.2, "highest_NQR_line_MHz": 2.95}, "O2": {"Vzz_1e21_V_per_m2": -13.3, "asymmetry": 0.62, "isotope": "17O", "quadrupole_coupling_size_MHz": 8.24, "highest_NQR_line_MHz": 2.32}, "O3": {"Vzz_1e21_V_per_m2": 21.3, "asymmetry": 0.81, "isotope": "17O", "quadrupole_coupling_size_MHz": 13.2, "highest_NQR_line_MHz": 3.6}, "N1": {"Vzz_1e21_V_per_m2": -9.78, "asymmetry": 0.08, "Vzz_axis": "at 83° to its shortest bond (to C)", "isotope": "14N", "quadrupole_coupling_size_MHz": 4.83, "highest_NQR_line_MHz": 3.72}, "N2": {"Vzz_1e21_V_per_m2": -8.41, "asymmetry": 0.32, "Vzz_axis": "at 79° to the line to its nearest atom, an H", "isotope": "14N", "quadrupole_coupling_size_MHz": 4.16, "highest_NQR_line_MHz": 3.45}, "N3": {"Vzz_1e21_V_per_m2": 11.4, "asymmetry": 0.12, "Vzz_axis": "at 57° to its shortest bond (to C)", "isotope": "14N", "quadrupole_coupling_size_MHz": 5.66, "highest_NQR_line_MHz": 4.41}, "N4": {"Vzz_1e21_V_per_m2": -10.7, "asymmetry": 0.12, "Vzz_axis": "at 76° to its shortest bond (to C)", "isotope": "14N", "quadrupole_coupling_size_MHz": 5.31, "highest_NQR_line_MHz": 4.14}}}, "ground_state": {"method": "r²SCAN+rVV10", "program": "dft", "energy_above_hull_meV_per_atom": 177, "magnetic_order": "none"}, "notes_on_the_results": {"notes": ["By Löwdin's projections, N1's p orbital along the axis of Vzz holds 1.62 electrons, and the two across it 1.17 each on average; N3's p orbital along the axis of Vzz holds 0.90 electrons, and the two across it 1.44 each on average; N4's p orbital along the axis of Vzz holds 1.67 electrons, and the two across it 1.15 each on average. These counts move charge from anions to cations, so they compare only between sites with like neighbours, and to about 0.03 electron. In our tests such counts followed large changes of a gradient, but not always those of about 10%.", "Where the asymmetry is near 1, Vzz's sign and axis say little.", "The remaining notes are on the crystal's structure and ground state.", "Its volume ends 9% smaller than in the measured structure from which it began. The calculation leaves out thermal and zero-point expansion."]}, "run_times": {"this_property": ["r²SCAN+rVV10 single point with electric field gradients (74 atoms, 96 k-points): 27 s on 16 vCPUs (AMD EPYC).", "r²SCAN+rVV10 single point (74 atoms, 96 k-points): 50 s on 16 vCPUs (AMD EPYC).", "Together these used 21 vCPU-minutes."]}}